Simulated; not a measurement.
{"formula": "Np(PO4)F2", "space_group": "Pmmn", "property": "band gap", "method": {"name": "HSE06, without phonons or spin–orbit coupling", "program": "dft", "known_error": "We have no test on such magnets, and in our tests on four magnetic dioxides of actinides HSE06 missed the measured gap by 0.3 eV on average."}, "notes": ["Spin–orbit coupling, which is left out, splits a partly filled f shell, and may change this gap markedly.", "Coordinates of k are in the reciprocal axes of the conventional cell.", "The remaining notes are on the crystal's structure and ground state.", "A partly filled 5f shell has several states in r²SCAN, and a calculation can end in one that is up to 0.1 eV per atom above the lowest, with another gap and another ranking of the magnetic orders.", "The ground state's moments on neptunium are the spins alone, without the orbital moments that spin–orbit coupling brings. The real moments on neptunium, and their order, may be quite different, or they may vanish.", "r²SCAN puts the filled 5f levels of neptunium too high and the empty ones too low, so the real gap may be much wider than r²SCAN's, as it was by 1.5 to 2 eV in our tests of three dioxides.", "r²SCAN+rVV10 can choose the wrong magnetic order, or give one to a crystal that really has none."], "caution": "The crystal's structure or ground state is in some doubt; see the notes after the results.", "values": {"band_gap_eV": 2.89, "gap_type": "direct", "valence_top_at": "Γ", "conduction_bottom_at": "Γ", "least_direct_gap_eV": 2.89, "band_gap_with_spin_orbit_eV": null}, "structure": {"origin_choice": 2, "cell": {"a": 5.522, "b": 6.891, "c": 7.066}, "sites": [["Np", "2a", 0.25, 0.25, 0.2455], ["P", "2b", 0.25, 0.75, 0.0955], ["O", "4e", 0.25, 0.5679, 0.2163], ["O", "4f", 0.5232, 0.25, 0.0336], ["F", "4f", -0.0007, 0.25, 0.4508]], "relaxed_in": "r²SCAN+rVV10", "starting_structure": "a calculated one from the Alexandria database"}, "ground_state": {"method": "r²SCAN+rVV10", "program": "dft", "energy_above_hull_meV_per_atom": 78, "band_gap_eV": 0.93, "band_gap_with_spin_orbit_eV": 0.79, "magnetic_order": "ferromagnetic", "kind_of_order_is_decided_in_this_method": false}, "notes_on_the_results": {"notes": ["Both edges belong to the majority spin.", "The conduction bands are as low at the zone-boundary point k = (0.5, 0.5, 0.5), to within 0.01 eV.", "HSE06 with spin–orbit coupling isn't set up here for magnets. The change that the coupling makes in r²SCAN+rVV10 would leave a gap of 2.75 eV, but what it does to this partly filled shell there needn't hold in HSE06.", "The remaining notes are on the crystal's structure and ground state.", "The magnetic order is undecided, since the lowest states are too close to rank with confidence.", "A run with spin–orbit coupling can settle in several states, so it was started both afresh and from the saved density of a run without the coupling. The two ended 4 meV per Np atom apart, which is too close to rank. The values with the coupling are those of the start from the density, and the fresh start had a gap of 0.91 eV. These starts can't rule out a still lower state. Each run that read the density was on the DFT code, and its time includes a repeat of the run that saved it."]}, "run_times": {"this_property": ["HSE06 single point with band energies, 2 runs (16 atoms, 36 k-points, bands at 6 k-points, spin-polarised): 2.4 to 4.1 min each on 16 vCPUs (Intel Xeon).", "PBEsol+U single point, 2 runs (16 atoms, 12 k-points, spin-polarised): 13 s each on 4 vCPUs (Intel Xeon).", "PBEsol+U search for the lowest filling of the orbitals (16 atoms, 12 k-points, spin-polarised, light settings): 3.5 min on 4 vCPUs (Intel Xeon).", "Together these used 2.0 vCPU-hours."]}}